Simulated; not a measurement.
{"material": "amorphous Ge₉Te₅₃S₃₈", "family": "selector and phase-change alloys", "design": {"base": "Te", "second": "S", "second_percent": 38, "third": "Ge", "third_percent": 9, "fourth": null, "fourth_percent": 0}, "nominal_atomic_percent": {"Ge": 9.0, "S": 38.0, "Te": 53.0}, "method": "One cell of this glass, which learned potentials quenched from the melt and DFT then relaxed. One cell's values scatter about the glass's. The melts were cooled under a load, which was chosen to bring six trial glasses near their measured densities. So fast a quench leaves more disorder than a real glass has, and the composition may really crystallise or unmix. VASP then calculated the cells in r²SCAN+rVV10 at one k-point, without spin. A cell counts as relaxed if no force is over 0.15 eV/Å. A learned potential proposes how the ions follow a strain or a field, and directions in which it slides are pinned. That can leave one cell's modulus a fifth too high. The moduli are Voigt's averages, an upper bound. Neighbours are counted within 0.4 Å of the sum of their covalent radii but not across four-membered rings, and their means are over the atoms. The mean bond length averages each kind of bond's median. The formation energy is from the elements' crystals and molecules, whose runs had their own cutoff and k-meshes, with no correction. The electrons' responses are plain r²SCAN's. The spectrum is of independent electrons on a finer mesh, with the empty bands raised by HSE06's shift. Tauc's line is fitted where α is 100,000 to 400,000 per cm. The index is at 1550 nm, from that spectrum alone. The index leaves out the defects' absorption, below the Tauc gap or under 0.25 eV in r²SCAN. A nearly gapless cell's index can be a fifth from the others'.", "check_against_measurements": {"summary": "Against measurements on chalcogenide films and glasses, this method's mean error, and its root-mean-square error in a change, were: density 3% low and 4% (32 cases, and 1 with no value); Young's modulus 14% low and 20% (32 cases); index 7% high and 11% (18 cases); dielectric constant κ 4% high and 24% (8 cases, and 2 with no value); Tauc gap 22% low and 29% (27 cases). Over amorphous materials of all sorts, they were 1% high and 2% for 50 bond lengths, and 1% high and 13% for 53 coordination numbers. Between like materials the Tauc gap did no better than predicting no change. There were too few cases to judge dielectric constant κ. No formation energy or thermal conductivity was compared.", "properties": {"density": {"bar": "met", "least_change_taken_as_resolved": "10%"}, "Young's modulus": {"bar": "missed, with an error in a change of 20%, against a bar of 13% and 44% for predicting no change", "least_change_taken_as_resolved": "22%"}, "refractive index": {"bar": "missed, with an error in a change of 11%, against a bar of 3.5% and 22% for predicting no change", "least_change_taken_as_resolved": "13%"}, "mean bond length": {"bar": "missed, with an error in a change of 2.7% among films, against a bar of 2% and 22% for predicting no change", "least_change_taken_as_resolved": "4%"}, "mean coordination number": {"bar": "missed, with an error in a change of 13% (15% among films), against a bar of 10% and 69% for predicting no change", "least_change_taken_as_resolved": "17%"}}, "failed": {"Tauc gap, between like materials": "an error in a change of 29%, against a bar of 9% and 24% for predicting no change"}}, "atoms_in_the_cell": {"Ge": 9, "S": 38, "Te": 53}, "density_g_per_cm3": 4.518, "youngs_modulus_gpa": 17.386, "mean_coordination": 2.36, "mean_bond_length_angstrom": 2.538, "formation_energy_ev_per_atom": 0.031, "bulk_modulus_gpa": 13.765, "shear_modulus_gpa": 6.741, "failures": [], "structure_from_the_learned_potential": {"cubic_cell_side_angstrom": 14.652, "positions_angstrom": {"Ge": [[0.733, 2.28, 10.495], [2.083, 3.501, 8.158], [0.131, 0.133, 13.239], [6.979, 5.34, 0.286], [10.526, 14.412, 5.079], [7.83, 2.203, 5.714], [13.426, 1.459, 4.545], [3.726, 5.019, 0.135], [2.228, 2.868, 13.557]], "S": [[6.478, 10.592, 5.656], [2.825, 2.031, 9.693], [8.802, 5.905, 1.493], [14.412, 0.303, 6.287], [14.261, 0.439, 11.038], [5.722, 13.151, 13.32], [0.283, 2.244, 3.162], [2.249, 0.663, 13.715], [4.265, 3.604, 13.102], [9.252, 3.249, 7.081], [10.955, 1.74, 10.498], [13.541, 1.458, 14.591], [3.22, 10.524, 9.699], [10.071, 12.235, 4.941], [3.38, 11.7, 5.315], [5.264, 5.062, 1.737], [6.189, 1.318, 6.865], [14.582, 12.729, 13.83], [2.429, 2.875, 6.025], [3.077, 10.739, 13.352], [0.531, 7.153, 6.22], [1.889, 3.943, 0.827], [12.127, 14.608, 3.508], [11.193, 0.314, 7.097], [0.75, 6.707, 2.465], [4.965, 14.235, 11.852], [4.931, 11.527, 6.633], [0.041, 10.128, 8.312], [14.546, 3.382, 8.743], [7.099, 3.92, 4.399], [10.683, 2.486, 12.35], [12.124, 3.108, 5.165], [7.589, 3.407, 14.131], [3.437, 7.037, 14.057], [8.73, 0.832, 4.217], [14.015, 7.249, 1.145], [0.691, 3.709, 12.178], [1.87, 11.524, 2.295]], "Te": [[2.163, 0.552, 3.031], [7.134, 2.669, 10.784], [7.49, 14.512, 14.534], [2.502, 12.836, 9.542], [12.33, 5.729, 11.192], [8.229, 10.277, 13.776], [11.275, 0.849, 14.08], [8.306, 12.256, 1.81], [2.95, 9.608, 1.462], [2.098, 0.468, 5.854], [14.402, 10.665, 3.641], [1.304, 7.564, 11.566], [4.964, 13.853, 3.192], [8.94, 9.699, 3.217], [13.892, 8.26, 9.798], [10.712, 9.877, 9.644], [11.18, 9.448, 0.865], [7.243, 7.646, 8.549], [10.909, 6.35, 13.494], [5.94, 13.736, 9.56], [12.561, 9.479, 5.622], [5.589, 11.255, 1.797], [3.646, 8.097, 3.853], [9.283, 5.218, 5.646], [8.639, 12.003, 6.979], [14.26, 5.783, 4.604], [4.967, 5.927, 9.929], [11.848, 7.373, 4.079], [9.605, 8.997, 7.278], [5.817, 3.384, 8.355], [11.042, 12.707, 8.439], [9.964, 5.488, 9.744], [8.608, 8.021, 12.027], [14.388, 12.207, 9.439], [5.794, 1.292, 1.548], [5.182, 5.023, 5.685], [9.178, 12.366, 12.222], [12.217, 9.686, 12.819], [9.647, 3.539, 1.2], [8.742, 0.656, 9.9], [6.05, 7.817, 5.978], [2.989, 5.99, 7.98], [6.96, 8.572, 1.726], [2.086, 9.52, 5.63], [0.836, 10.105, 12.682], [4.765, 10.327, 11.525], [7.059, 11.238, 9.636], [12.267, 11.656, 2.004], [11.989, 12.449, 12.842], [6.065, 7.131, 13.178], [12.148, 4.036, 2.662], [11.215, 6.397, 7.416], [13.244, 5.146, 0.062]]}}, "structure_relaxed_by_dft": {"cubic_cell_side_angstrom": 14.696, "positions_angstrom": {"Ge": [[0.711, 2.326, 10.573], [1.981, 3.53, 8.176], [0.061, 0.073, 13.256], [7.014, 5.479, 0.237], [10.608, 14.471, 5.133], [7.942, 2.199, 5.689], [13.516, 1.372, 4.588], [3.743, 4.954, 0.105], [2.261, 2.723, 13.666]], "S": [[6.262, 10.614, 5.83], [2.769, 2.048, 9.671], [8.725, 6.034, 1.606], [14.453, 0.236, 6.367], [14.287, 0.466, 11.064], [5.626, 13.356, 13.441], [0.343, 2.091, 3.164], [2.185, 0.503, 13.809], [4.341, 3.369, 13.252], [9.2, 3.351, 7.138], [11.152, 1.86, 10.302], [13.516, 1.351, 14.646], [3.522, 10.677, 9.882], [9.988, 12.313, 5.06], [3.168, 11.605, 5.374], [5.309, 5.055, 1.688], [6.295, 1.269, 6.791], [14.527, 12.63, 13.635], [2.339, 2.87, 6.064], [2.527, 10.51, 13.447], [0.494, 6.797, 6.338], [1.954, 3.821, 0.896], [12.23, 14.534, 3.578], [11.194, 0.371, 7.168], [0.75, 6.691, 2.534], [4.874, 14.319, 11.878], [4.681, 11.544, 6.752], [14.631, 10.479, 7.973], [14.52, 3.451, 8.849], [7.225, 3.884, 4.321], [11.026, 2.729, 12.132], [12.182, 3.015, 5.194], [7.807, 3.705, 13.925], [3.294, 6.872, 13.933], [8.968, 0.977, 4.153], [14.047, 7.131, 1.193], [0.755, 3.681, 12.313], [2.47, 11.455, 2.082]], "Te": [[2.352, 0.582, 3.201], [7.307, 2.908, 10.66], [7.278, 0.083, 14.67], [2.742, 12.936, 9.361], [12.518, 6.047, 11.165], [7.943, 10.328, 14.278], [11.285, 1.028, 13.839], [8.098, 12.255, 1.899], [2.953, 9.243, 1.213], [2.099, 0.459, 6.005], [14.301, 10.632, 3.553], [1.569, 7.513, 10.536], [5.262, 14.044, 3.593], [8.736, 9.858, 3.334], [13.824, 8.653, 9.485], [10.851, 9.948, 9.703], [10.984, 9.506, 1.088], [7.316, 7.66, 8.578], [11.147, 6.311, 13.601], [6.167, 13.779, 9.775], [12.675, 9.418, 5.423], [4.974, 11.759, 2.034], [3.696, 7.975, 3.818], [9.391, 5.233, 5.592], [8.814, 12.199, 7.196], [14.264, 5.625, 4.576], [5.025, 5.908, 9.821], [11.885, 7.235, 4.009], [9.675, 9.005, 7.407], [5.795, 3.388, 8.221], [11.198, 12.776, 8.492], [10.128, 5.506, 9.799], [8.669, 8.153, 12.329], [0.002, 12.469, 9.327], [5.528, 1.358, 1.656], [5.35, 4.903, 5.577], [9.171, 12.384, 12.474], [12.186, 9.559, 13.224], [9.589, 3.652, 1.245], [8.898, 0.823, 9.979], [6.05, 8.075, 6.032], [3.003, 5.969, 7.886], [6.935, 8.577, 1.739], [2.063, 9.386, 5.539], [0.71, 9.747, 11.976], [4.558, 10.447, 12.008], [7.392, 11.413, 10.472], [12.135, 11.761, 2.138], [12.134, 12.284, 12.682], [6.096, 7.325, 13.252], [12.114, 3.848, 2.667], [11.266, 6.406, 7.431], [13.371, 5.016, 0.083]]}}, "run_times": ["melt and quench on a learned NEP in LAMMPS, and an anneal on PET-MAD-S 1.6, 6 runs (100 atoms): 1,146 to 1,179 s each on 4 vCPUs (AMD EPYC).", "r²SCAN+rVV10 relaxation in VASP, 6 runs (100 atoms): 976 to 2,310 s each on 16 vCPUs (AMD EPYC, Intel Xeon).", "a step, with no result, 3 runs: 107 to 161 s each on 16 vCPUs (AMD EPYC, Intel Xeon).", "r²SCAN+rVV10 elastic constants in VASP, 5 runs (100 atoms): 1,197 to 1,926 s each on 16 vCPUs (AMD EPYC, Intel Xeon).", "HSE06 levels in VASP, 3 runs (100 atoms): 233 to 400 s each on 16 vCPUs (AMD EPYC, Intel Xeon).", "r²SCAN optical spectrum in VASP, 3 runs (100 atoms): 458 to 1,597 s each on 16 vCPUs (AMD EPYC, Intel Xeon)."]}